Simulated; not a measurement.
{"formula": "Cr5Al2C3", "space_group": "R-3m", "property": "relaxed structure and formation energy", "method": {"name": "r²SCAN", "program": "dft", "known_error": "On magnetic metals in our tests, it missed measured formation enthalpies by 0.08 eV per atom and volumes by 2% on average. Its competing phases and elements may have used any of our builds. Put on one zero, their energies agreed within 0.13 meV per atom in nine of ten, but about one magnetic run in fifty ended in another state."}, "notes": ["A learned potential took the relaxation's first steps, and DFT finished it. No distortion of lower symmetry was looked for, except any that an order of spins or orbitals brings, so the crystal may be unstable against one.", "The hull is built from a list of measured and predicted phases of these elements, in the same method. Most of those were relaxed by a learned potential and then loosely by DFT, which in a few left the potential's cell as it was.", "In our tests the cohesive energies of 22 transition metals missed by 0.4 eV per atom on average, and a compound carries its elements' errors in proportion.", "The states at the Fermi level are averaged over about 0.1 eV.", "A label such as Cr1 counts that element's sites, in the structure's order.", "Our list of phases has no other structure of this formula, so none was compared.", "r²SCAN puts the magnetic metals Cr, Fe and Co too low in energy beside many of their compounds, so one that has been made can seem unstable, most of all where that element is among its competing phases. In our tests, the formation energies of CoSb, Co₂P, Zr₂Co, HfCo₂, FeGe, FeSi and Cr₃Si lay about 0.1 to 0.2 eV per atom above measured ones, but those of Pt's alloys with Cr or Fe (CrPt₃, FePt, FePt₃ and Fe₃Pt) lay about as far below.", "r²SCAN can give a metal moments that are too large, or that the real one lacks, and can choose the wrong order."], "caution": "Some of these results are doubtful; see the notes after them.", "structure": {"cell": {"a": 2.858, "c": 45.959}, "sites": [["Cr", "3a", 0, 0, 0], ["Cr", "6c", 0, 0, 0.1904], ["Cr", "6c", 0, 0, 0.2822], ["Al", "6c", 0, 0, 0.0974], ["C", "3b", 0, 0, 0.5], ["C", "6c", 0, 0, 0.3604]], "relaxed_in": "r²SCAN", "before_relaxation": {"source": "a calculated one, made by putting other elements into a structure from the Materials Project or the Crystallography Open Database and relaxing it with the learned potential PET-OMat", "space_group": "R-3m", "cell": {"a": 2.856, "c": 45.083}, "sites": [["Cr", "3a", 0, 0, 0], ["Cr", "6c", 0, 0, 0.1904], ["Cr", "6c", 0, 0, 0.2841], ["Al", "6c", 0, 0, 0.0965], ["C", "3b", 0, 0, 0.5], ["C", "6c", 0, 0, 0.3603]]}}, "values": {"formation_energy_eV_per_atom": -0.085, "energy_above_hull_meV_per_atom": 18, "cohesive_energy_eV_per_atom": 4.83, "band_gap_eV": 0.0, "states_at_fermi_level_per_eV_per_atom": 0.49, "unenhanced_sommerfeld_coefficient_mJ_per_K2_per_mol_of_atoms": 1.15, "density_g_per_cm3": 5.36, "volume_Å3_per_atom": 10.84, "magnetic_order": "antiferromagnetic", "kind_of_order_is_decided_in_this_method": true, "net_moment_μB_per_formula_unit": 0.0, "dimensions_of_bonding": 3, "is_polar": false, "nearest_neighbours_Å": {"Cr–C": 1.98, "Cr–Al": 2.66}, "neighbours": {"Cr1": "6 C at 2.07 Å and 12 Cr (6 at 2.86 and 6 at 2.87 Å) [CrC₆ octahedron]", "Cr2": "3 C at 1.98 Å, 3 Al at 2.66 Å and 9 Cr (3 at 2.74 and 6 at 2.86 Å)", "Cr3": "3 C at 1.99 Å, 3 Al at 2.69 Å and 9 Cr (6 at 2.86 and 3 at 2.87 Å)", "Al": "6 Cr (3 at 2.66 and 3 at 2.69 Å) and 6 Al at 2.86 Å [anticuboctahedron]", "C1": "6 Cr at 1.98 Å [CCr₆ octahedron]", "C2": "6 Cr (3 at 1.99 and 3 at 2.07 Å) [CCr₆ octahedron]"}, "lowest_mixture_of_other_formulas": [{"formula": "Cr4Al", "space_group": "I4/m", "share_of_atoms": 0.5, "formation_energy_eV_per_atom": -0.113, "structure_is_from": "Alexandria"}, {"formula": "C", "share_of_atoms": 0.3}, {"formula": "CrAl", "space_group": "Pm-3m", "share_of_atoms": 0.2, "formation_energy_eV_per_atom": -0.232, "structure_is_by_analogy": true}], "energy_above_that_mixture_meV_per_atom": 18}, "notes_on_the_results": {"notes": ["Through its 6 C, Cr1 shares edges with 12 Cr, and corners with 6 Cr (Cr–C–Cr 177°). Through their 3 C, Cr2 and Cr3 each share edges with 3 Cr, and corners with 9 Cr (Cr–C–Cr 92 to 180°). That count leaves out Al.", "The formation energy is relative to antiferromagnetic bcc Cr, fcc Al and graphite.", "In its magnetic order, a distortion strains the crystal by up to 0.3% and shifts atoms by up to 0.09 Å, which is averaged out in the structure that is given."]}, "run_times": {"relaxation_and_ground_state": ["The learned potential PET-OMat, first guess at the structure, which DFT may not use (10 atoms): 10 s on 4 vCPUs (Intel Xeon).", "r²SCAN single point, 34 runs: from 5 s (10 atoms, 361 k-points, light settings) to 84 s (10 atoms, 1,058 k-points, spin-polarised) on 4 vCPUs, summing to 13 min.", "r²SCAN single point, 5 runs (20 atoms, spin-polarised): from 8 s (200 k-points, light settings) to 49 s (784 k-points) on 16 vCPUs, summing to 1.8 min.", "r²SCAN relaxation, 7 runs (10 atoms, spin-polarised): from 22 s (338 k-points, 8 steps) to 56 s (338 k-points, 7 steps) on 4 vCPUs, summing to 4.2 min.", "r²SCAN relaxation, 4 runs (spin-polarised): from 11 s (10 atoms, 361 k-points, 7 steps) to 37 s (20 atoms, 168 k-points, 9 steps) on 16 vCPUs, summing to 1.7 min.", "r²SCAN relaxation (20 atoms, 168 k-points, spin-polarised, 7 steps): 5 s on one H100 GPU.", "r²SCAN single point, 10 runs (spin-polarised, light settings): from 57 s (10 atoms, 361 k-points) to 16 min (20 atoms, 169 k-points) on 4 vCPUs, summing to 51 min.", "r²SCAN single point, 3 runs (20 atoms, 200 k-points, spin-polarised, light settings): 77 s to 2.0 min each on one H100 GPU, summing to 4.6 min.", "r²SCAN single point, 2 runs (20 atoms, spin-polarised, light settings): 2.6 min (169 k-points) and 4.0 min (196 k-points) on 16 vCPUs.", "r²SCAN single point, with its SCF unconverged, 3 runs (20 atoms, 200 k-points, spin-polarised, light settings): 3.6 to 4.8 min each on 4 vCPUs, summing to 12 min.", "r²SCAN relaxation (20 atoms, 196 k-points, spin-polarised, 8 steps): 3.2 min on 16 vCPUs (AMD EPYC).", "r²SCAN single point with band energies (20 atoms, 784 k-points, bands at 288 k-points, spin-polarised): 5 s on one H100 GPU.", "Together these used 8.9 vCPU-hours and 4.8 min of an H100."]}}